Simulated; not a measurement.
{"formula": "C6H10N4O4", "space_group": "P-1", "property": "refractive index and optical absorption", "method": {"name": "r²SCAN+rVV10 by independent particles, moved to HSE06's gap, without excitons, local fields, phonons or spin–orbit coupling", "program": "dft", "known_error": "In our tests on three crystals of molecules or rare-gas atoms the refractive index was 6 to 9% too high, partly because their relaxed cells are denser than the measured ones."}, "notes": ["Local fields, which are strong in a molecule or a molecular ion, would lower the index most along its bonds, and can halve the birefringence, though they hardly changed a carbonate's.", "The onsets rest on HSE06's gap, which is too narrow in such crystals, and leave out excitons, which lower a real edge and so take back much of that error, or reverse it. In our two tests, that gap lay 0.3 and 0.4 eV above the measured edge of absorption.", "Coordinates of k are in the reciprocal axes of the conventional cell.", "The remaining notes are on the crystal's structure and ground state.", "In a crystal of molecules, the gap in r²SCAN+rVV10 was typically 35 to 45% narrower than by G₀W₀ in our tests."], "caution": "The crystal's structure or ground state is in some doubt; see the notes after the results.", "values": {"refractive_index_at_long_wavelengths": 1.63, "electronic_permittivity": 2.66, "refractive_index_at_589_nm": 1.65, "refractive_index_at_589_nm_by_polarisation": {"at 32° from b": 1.45, "at 45° from c": 1.71, "at 40° from a": 1.79}, "birefringence_at_long_wavelengths": 0.32, "birefringence_at_589_nm": 0.343, "abbe_number": 42, "onset_of_direct_absorption_at_1_per_μm_eV": 5.71, "onset_above_band_gap_eV": 0.67, "onset_of_direct_absorption_at_10_per_μm_eV": 6.3, "direct_absorption_at_589_nm_per_μm": 0, "efficiency_of_an_ideal_solar_cell_0.5_μm_thick_by_direct_absorption_percent": 0.0}, "structure": {"cell": {"a": 6.312, "b": 7.352, "c": 10.438, "alpha": 74.04, "beta": 87.91, "gamma": 67.26}, "sites": [["C", "2i", 0.0397, 0.2876, 0.0974], ["C", "2i", 0.1753, 0.1319, 0.9159], ["C", "2i", 0.232, 0.6849, 0.0739], ["C", "2i", 0.2768, 0.294, 0.4916], ["C", "2i", 0.3497, 0.7755, 0.6138], ["C", "2i", 0.3685, 0.7972, 0.3785], ["H", "2i", 0.086, 0.8199, 0.2239], ["H", "2i", 0.1702, 0.8791, 0.5868], ["H", "2i", 0.1963, 0.4519, 0.4277], ["H", "2i", 0.2095, 0.2835, 0.5897], ["H", "2i", 0.2344, 0.1946, 0.4458], ["H", "2i", 0.3166, 0.5583, 0.9182], ["H", "2i", 0.3789, 0.1136, 0.0716], ["H", "2i", 0.3588, 0.6223, 0.6679], ["H", "2i", 0.4284, 0.8296, 0.6787], ["H", "2i", 0.4808, 0.7842, 0.2959], ["O", "2i", 0.0791, 0.3303, 0.196], ["O", "2i", 0.1592, 0.8359, 0.3622], ["O", "2i", 0.3339, 0.0308, 0.8605], ["O", "2i", 0.4308, 0.6253, 0.1205], ["N", "2i", 0.0489, 0.7955, 0.1327], ["N", "2i", 0.1799, 0.6498, 0.9592], ["N", "2i", 0.211, 0.1751, 0.0309], ["N", "2i", 0.4748, 0.7684, 0.4942]], "relaxed_in": "r²SCAN+rVV10", "starting_structure": "a measured one from the Crystallography Open Database"}, "ground_state": {"method": "r²SCAN+rVV10", "program": "dft", "energy_above_hull_meV_per_atom": 109, "magnetic_order": "none"}, "notes_on_the_results": {"notes": ["Every transition is moved up by 0.99 eV, which makes the least direct gap 5.09 eV, as in HSE06. The band gap in HSE06 is 5.04 eV, and without phonons nothing is absorbed between the two.", "The transition across r²SCAN+rVV10's least direct gap, at the zone-boundary point k = (0, 0, 0.5), is weak: its Kane energy 2|p|²/m is 0.05 eV, as a mean over polarisations. The first transition at that point whose mean Kane energy is 1 eV or more lies 1.29 eV higher.", "Direct absorption that is under 1 per μm, but can still matter in a thick piece, begins at the least direct gap of 5.09 eV.", "Some polarisation reaches 1 per μm at 5.40 eV, and at 6.48 eV all of them do, a spread of 1.07 eV. The first polarisation lies at 29° from c and the last at 17° from b, 76° apart. In between, the strongest absorption falls back to 0.62 per μm, at 5.66 eV.", "Up to 12 eV, the mean ε₂, smoothed by 0.1 eV, has peaks of 5.9 at 7.4 eV and 1.3 at 10.0 eV.", "The remaining notes are on the crystal's structure and ground state.", "Its volume ends 6% smaller than in the measured structure from which it began. The calculation leaves out thermal and zero-point expansion.", "Learned potentials relaxed some other structures of this formula and put them higher, and DFT didn't calculate them, so one may still be lower."]}, "run_times": {"this_property": ["HSE06 single point with band energies (48 atoms, 18 k-points, bands at 7 k-points): 33 s on 16 vCPUs (Intel Xeon).", "r²SCAN+rVV10 single point with independent-particle optics (48 atoms, 48 k-points, 24-point k-mesh for the optics, 187 bands, k·p interpolation between the k-points): 16 s on 16 vCPUs (AMD EPYC).", "r²SCAN+rVV10 single point with independent-particle optics (48 atoms, 48 k-points, 1 k-point for the optics, 71 empty bands): 25 s on 16 vCPUs (Intel Xeon).", "Together these used 20 vCPU-minutes."]}}